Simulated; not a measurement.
{"formula": "MnAu3Zn5", "space_group": "P6_3/mcm", "property": "Bader charges", "method": {"name": "r²SCAN, with Bader's analysis of the density", "program": "our DFT code", "known_error": "In our tests on over 100 crystals, our DFT code's and VASP's mean charges of an element differed by 0.01 e in the median, and by about 0.3 e at most, in perchlorates, where our DFT code's match a calculation with all the electrons."}, "notes": ["A Bader charge is not an oxidation state: in a salt it's usually smaller, and in an alloy it also counts how the atoms share the space.", "Our own script averages the atoms' charges, and gives any maximum of the density on a bond between two like atoms of a non-metal or metalloid to those atoms.", "Electrons between the atoms, as in an electride, count as an atom's unless the density has a maximum there.", "The values leave out spin–orbit coupling.", "The remaining notes are on the crystal's structure and ground state.", "r²SCAN can give a metal moments that are too large, or that the real one lacks, and can choose the wrong order."], "structure": {"cell": {"a": 7.675, "c": 5.467}, "sites": [["Mn", "2b", 0, 0, 0], ["Au", "6g", 0.3422, 0, 0.25], ["Zn", "4d", "1/3", "2/3", 0], ["Zn", "6g", 0.6756, 0, 0.25]], "relaxed_in": "r²SCAN", "starting_structure": "a calculated one from the Alexandria database"}, "values": {"mean_charges_e": {"Mn": 0.74, "Au": -0.95, "Zn": 0.42}, "mean_basin_volumes_Å3": {"Mn": 12.4, "Au": 21.6, "Zn": 12.4}}, "ground_state": {"method": "r²SCAN", "program": "our DFT code", "energy_above_hull_meV_per_atom": 23, "magnetic_order": "antiferromagnetic"}, "run_times": {"this_property": ["Our DFT code, r²SCAN single point with Bader charges (36 atoms, 168 k-points, spin-polarised): 2.6 min on 16 vCPUs (Intel Xeon)."]}}